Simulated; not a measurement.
{"formula": "Sc5Pb3", "space_group": "P6_3/mcm", "property": "relaxed structure and ground state", "method": {"name": "HSEsol", "program": "dft", "in_general": "The crystal is relaxed with density functional theory in a plane-wave PAW code, using HSEsol, a hybrid of PBEsol with a quarter of exact exchange at short range, with spin. DFT starts from a learned potential's guess (PET-MAD or PET-OMat) where that lies near the starting structure, and from the starting structure too where the guess goes far. A few collinear magnetic orders are tried wherever a moment survives, and the relaxation keeps the starting symmetry unless such an order lowers it. All this is at 0 K, for perfectly ordered crystals, without zero-point energy, spin–orbit coupling, a Hubbard U or long-range dispersion forces. Here r²SCAN relaxes each crystal first and searches its magnetic orders. HSEsol then relaxes it again on a coarser k-mesh, and its energy is corrected to the usual mesh by the change that r²SCAN shows between the two. In HSE06, where we tested it, that leaves an error of about 2 meV per atom in an insulator, and up to 20 in a metal. Where both functionals give a crystal no moments and a gap of over 0.15 eV, and r²SCAN shows that the coarser mesh displaces its structure, that is corrected in the same way.", "caveats": ["HSEsol keeps HSE06's screening length, which HSE06's authors chose partly by its agreement with 13 solids' measured band gaps."]}, "notes": ["HSEsol began from r²SCAN's result, and ran on a coarser k-mesh. Its energy is corrected to the usual mesh by the change that r²SCAN shows between the two, which in a metal leaves it uncertain by 5 to 20 meV per atom."], "structure": {"cell": {"a": 8.418, "c": 6.118}, "sites": [["Sc", "4d", "1/3", "2/3", 0], ["Sc", "6g", 0.2357, 0, 0.25], ["Pb", "6g", 0.6067, 0, 0.25]], "relaxed_in": "HSEsol", "starting_structure": "a measured one from the Crystallography Open Database", "before_relaxation": {"space_group": "P6_3/mcm", "cell": {"a": 8.467, "c": 6.158}, "sites": [["Sc", "4d", "1/3", "2/3", 0], ["Sc", "6g", 0.24, 0, 0.25], ["Pb", "6g", 0.606, 0, 0.25]]}}, "values": {"volume_Å3_per_atom": 23.47, "density_g_per_cm3": 7.49, "formation_energy_eV_per_atom": -0.626, "band_gap_eV": 0.0, "magnetic_order": "none"}, "measured": ["Measured at an unlisted temperature: a = 8.467 Å and c = 6.158 Å (Jeitschko and Parthé, Acta Crystallographica 19, 275, 1965; COD 2310215). The relaxed volume is 1.8% smaller. In the measured cell, the relaxed fractional coordinates put every atom within 0.04 Å of its measured place."], "notes_on_the_results": {"notes": ["Relaxed Sc₅Pb₃: space group P6_3/mcm, 16 atoms in the primitive cell, 23.47 Å³ per atom, 7.49 g/cm³", "Neighbours: Sc1 has 6 Pb at 3.01 Å and 8 Sc (2 at 3.06 and 6 at 3.63 Å). Sc2 has 5 Pb (2 at 2.89, 1 at 3.12 and 2 at 3.33 Å) and 10 Sc (2 at 3.44, 4 at 3.63 and 4 at 3.65 Å). Pb has 9 Sc at 2.89 to 3.33 Å and 2 Pb at 3.55 Å.", "Formation energy: −0.626 eV per atom, from hcp Sc (space group P6_3/mmc, ferromagnetic in the lowest state that our search found in HSEsol, unlike the real metal) and fcc Pb (space group Fm-3m).", "Magnetism: no moments. r²SCAN gives moments, which didn't survive in HSEsol. Weak ones can be lost as a run starts, so that isn't certain.", "r²SCAN had relaxed the crystal to 24.25 Å³ per atom.", "Band gap (HSEsol): none, so it is a metal."]}, "run_times": {"this_calculation": ["The learned potential PET-MAD, first guess at the structure, which DFT may not use (16 atoms): 13 s on 4 vCPUs (AMD EPYC).", "r²SCAN single point, 10 runs (16 atoms): from 7 s (96 k-points, light settings) to 2.0 min (96 k-points, spin-polarised, light settings) on 4 vCPUs, summing to 6.4 min.", "r²SCAN single point, 3 runs (spin-polarised, light settings): from 43 s (16 atoms, 96 k-points) to 96 s (32 atoms, 48 k-points) on 16 vCPUs, summing to 3.1 min.", "r²SCAN relaxation (16 atoms, 150 k-points, 5 steps): 7 s on 16 vCPUs (AMD EPYC).", "r²SCAN single point (16 atoms, 96 k-points, spin-polarised, light settings): 2.0 min on 4 vCPUs (Intel Xeon 6975P-C).", "HSEsol single point, 3 runs (16 atoms, 36 k-points): from 96 s to 3.8 min (spin-polarised) on 16 vCPUs (AMD EPYC), summing to 8.0 min.", "HSEsol relaxation (16 atoms, 36 k-points, 5 steps): 3.7 min on 16 vCPUs (AMD EPYC).", "Together these used 4.5 vCPU-hours."]}}